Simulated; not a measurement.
{"property": "the formation energy and dipole of a step, from a vicinal face", "crystal": "RuAl, in the B2 structure", "terrace": "Al-ended (100)", "step": "the step along [010]", "vicinal_face": "(501)", "PBEsol_sizes_ang": {"terraces' width": 14.89, "step's period": 2.98, "step's height": 2.98}, "series": ["The step along [010] on Al-ended RuAl(100), by the terraces' width", "The step along [010] between Al-ended (100) terraces, on the (501) faces of B2 crystals, by the crystal"], "method": "Plane-wave PAW DFT in VASP 6.6.1, in r²SCAN+rVV10, PBEsol, RPBE and LDA, with the datasets Al and Ru (made for PBE), a cutoff of 400 eV and 0.3 eV of first-order Methfessel–Paxton smearing, from which the energies are extrapolated to none. In rVV10, b is 11.95. PBEsol relaxed the atoms, keeping their symmetry, until no force passed 0.009 eV/Å, with rough real-space projectors and 16 k-points in the whole zone. Each method's energy is a single point on that structure, stretched to the method's own bulk lattice, on 88 k-points in PBEsol and as dense a mesh in the others. Each slab's energy includes a small correction for the truncation of its Ewald sum. The runs have no spin. There is no spin–orbit, zero-point or thermal term. No reconstruction was tried, though some real faces and edges have one.", "definitions": "A vicinal face is a regular staircase of terraces and steps, each one layer high. The step's energy is the face's energy less that of its terraces, for each period or length of step, so it includes the steps' interaction at this spacing. The terraces' part is read from a straight line through the energies of relaxed flat slabs of 3 to 9 layers, whose single points have 1444 k-points, at as many Ru atoms for the area projected on the terrace. That fit, and the mean that gives the terrace's work function, weight the thicker slabs more. The edge can end at different rows of atoms, and 2 such endings are given, from the lowest in PBEsol up. Each is the one that lacks fewest neighbours for its composition, of those in which each of the layer's planes ends in a whole row. Compositions that are off by 1.5 atoms or more in each period weren't tried, nor edges with a singly bonded atom. No edge with partly filled rows or swapped atoms was tried. An edge with more or less Al has an energy that depends on the chemical potentials. It's given midway between the limits that the pure elements set at 0 K, and at each limit, though other compounds may narrow that range. This terrace's planes have each element in turn, and a layer is one of each. Its surface energy is given at the midway potentials too, where its other ending may be the lower. The dipole is the fall in the work function from the flat terrace's, times the face's area for each period of step and the vacuum's permittivity, and is positive with its positive end outward. Each slab was cut from the bulk crystal with a centre of inversion, so that its two faces are alike, and no atom is held. Lengths are in Å, and atoms are listed from the outermost in. Neighbours are those within 3.09 Å as cut. An atom's move and the mean change in its distances to them are from the slab as cut. Its d centre is the mean energy of its filled d states, relative to the Fermi level.", "known_errors": "This method missed our check against 13 measured step energies, some of which are free energies at high temperature. r²SCAN+rVV10's median error was 17% (PBEsol 11%, LDA 14%, RPBE 41%), within our mark of 20%, but only 61% of clearly different pairs came in the right order, where we asked for 80%. Its eight values on Cu, Ag, Pt and Pb were all within 20%, and two on TiN(100) within 31%. On Nb(110) it was five times the measured value, whose surface probably held oxygen. Its dipoles were 28% under the measured one on Cu(111), and 76% under on Pt(111). In PBEsol tests, steps' energies on Cu(111), Cu(100), Ru(0001), Mo(110) and Ir(111) stayed within ±1.5% in slabs 16 to 24 Å thick. Al's were up to 17% higher at 18 Å than at 24 Å with a denser k-mesh and wider smearing, and their dipoles were up to 3.5 times as large, or of the other sign. From 24 to 36 Å, four of Al's then stayed within ±3%, though their dipoles still moved by 10 to 28%. One on Ir(110) varied by ±9% from 18 to 30 Å, one on Pb(100) by ±10% from 18 to 24 Å, and one on Pb(111) by ±13% from 18 to 36 Å. On wide terraces of Cu and Ag, a k-mesh 1.7 times as dense each way moved them by 1 to 3%. Relaxing in each method moved those on Cu, Ru, Mo and TiN(100) by at most 0.5%. None of 13 steps found a lower structure when shaken in a cell twice as long.", "endings": [{"ending": "the first, in which the atom with fewest neighbours is Al, with 6, and each period has 0.5 more Al atoms than the crystal and its terraces would have", "step_energy_meV_per_period": {"r²SCAN+rVV10": 1039, "PBEsol": 947, "RPBE": 877, "LDA": 934}, "step_energy_meV_per_ang": {"r²SCAN+rVV10": 348.4, "PBEsol": 318.0, "RPBE": 290.4, "LDA": 315.6}, "agreement": "The methods agree on its sign, and their range is 17% of their mean.", "step_energy_at_the_Ru-rich_limit_meV_per_period": {"r²SCAN+rVV10": 1389, "PBEsol": 1254, "RPBE": 1192, "LDA": 1249}, "step_energy_at_the_Al-rich_limit_meV_per_period": {"r²SCAN+rVV10": 688, "PBEsol": 640, "RPBE": 562, "LDA": 620}, "changes_in_PBEsol's_energy_per_period_in_numerical_checks": {"a slab about 13 Å thick in place of 18": "+21 meV (2%)", "a k-mesh about 1.25 times as coarse each way": "-9 meV (1%)", "the two flat slabs of the nearest thicknesses in place of the line through all": "+17 meV (2%)"}, "trial_with_spin": "In r²SCAN+rVV10, on the relaxation's k-mesh and begun with 1 μB on each transition-metal atom, the thinner slab kept no moment over 0.05 μB.", "vicinal_face's_surface_energy_J_per_m2": {"r²SCAN+rVV10": 1.867, "PBEsol": 1.684, "RPBE": 1.423, "LDA": 1.703}, "vicinal_face's_work_function_eV": {"r²SCAN+rVV10": 3.67, "PBEsol": 3.61, "RPBE": 3.51, "LDA": 3.73}, "step_dipole_debye_per_period": {"r²SCAN+rVV10": -0.513, "PBEsol": -0.464, "RPBE": -0.487, "LDA": -0.459}, "change_in_PBEsol's_dipole_on_the_thinner_slab": "+0.006 debye (1%)", "in_PBEsol": {"missing_neighbours_per_period_beyond_the_terraces'": 6.0, "fall_in_the_step's_energy_by_relaxation_meV_per_period": -119, "slab": {"face": "(501)", "atoms": {"Al": 33, "Ru": 27}, "thickness_in_the_terrace's_layers": 5.4, "cell_ang": [[2.978, 0.0, 0.0], [0.0, 15.183, 0.0], [0.0, 0.0, 30.7]], "upper_face's_atoms_that_lack_neighbours": ["Al at 1.49 8.93 24.52; 6 neighbours; moved by +0.00 +0.17 -0.17; bonds -1.9%", "Al at 1.49 5.95 23.92; 9 neighbours; moved by +0.00 +0.11 -0.19; bonds -2.3%", "Al at 1.49 2.99 23.35; 9 neighbours; moved by +0.00 +0.07 -0.18; bonds -2.6%", "Ru at 0.00 7.70 23.02; 12 neighbours; moved by +0.00 +0.11 +0.07; bonds -0.5%; d centre -2.49 eV", "Al at 1.49 0.03 22.76; 9 neighbours; moved by +0.00 +0.03 -0.18; bonds -2.6%", "Ru at 0.00 4.71 22.42; 13 neighbours; moved by +0.00 +0.03 +0.06; bonds -0.6%; d centre -2.42 eV", "Al at 1.49 12.26 22.17; 9 neighbours; moved by +0.00 +0.00 -0.18; bonds -2.5%", "Ru at 0.00 1.76 21.84; 13 neighbours; moved by +0.00 +0.00 +0.07; bonds -0.7%; d centre -2.40 eV", "Al at 1.49 9.34 21.69; 12 neighbours; moved by +0.00 -0.01 -0.08; bonds -1.3%", "Ru at 0.00 14.00 21.25; 13 neighbours; moved by +0.00 -0.02 +0.06; bonds -0.7%; d centre -2.38 eV", "Ru at 0.00 11.08 20.61; 13 neighbours; moved by +0.00 -0.02 +0.01; bonds -0.7%; d centre -2.29 eV"]}}}, {"ending": "the second, in which the atom with fewest neighbours is Al, with 8, and each period has 0.5 fewer Al atoms than the crystal and its terraces would have", "step_energy_meV_per_period": {"r²SCAN+rVV10": 1192, "PBEsol": 1140, "RPBE": 944, "LDA": 1183}, "step_energy_meV_per_ang": {"r²SCAN+rVV10": 399.9, "PBEsol": 382.9, "RPBE": 312.7, "LDA": 399.4}, "agreement": "The methods agree on its sign, and their range is 22% of their mean.", "step_energy_at_the_Ru-rich_limit_meV_per_period": {"r²SCAN+rVV10": 842, "PBEsol": 833, "RPBE": 630, "LDA": 869}, "step_energy_at_the_Al-rich_limit_meV_per_period": {"r²SCAN+rVV10": 1542, "PBEsol": 1447, "RPBE": 1259, "LDA": 1497}, "changes_in_PBEsol's_energy_per_period_in_numerical_checks": {"a slab about 13 Å thick in place of 18": "-25 meV (2%)", "a k-mesh about 1.25 times as coarse each way": "-9 meV (1%)", "the two flat slabs of the nearest thicknesses in place of the line through all": "+10 meV (1%)"}, "trial_with_spin": "In r²SCAN+rVV10, on the relaxation's k-mesh and begun with 1 μB on each transition-metal atom, the thinner slab kept up to 0.06 μB on an atom, and changed in energy by +0 meV for each period of step, with its terrace and all that lies beneath.", "vicinal_face's_surface_energy_J_per_m2": {"r²SCAN+rVV10": 1.921, "PBEsol": 1.752, "RPBE": 1.446, "LDA": 1.792}, "vicinal_face's_work_function_eV": {"r²SCAN+rVV10": 3.77, "PBEsol": 3.75, "RPBE": 3.61, "LDA": 3.88}, "step_dipole_debye_per_period": {"r²SCAN+rVV10": -0.64, "PBEsol": -0.627, "RPBE": -0.606, "LDA": -0.645}, "change_in_PBEsol's_dipole_on_the_thinner_slab": "+0.006 debye (1%)", "in_PBEsol": {"missing_neighbours_per_period_beyond_the_terraces'": 2.0, "fall_in_the_step's_energy_by_relaxation_meV_per_period": -224, "slab": {"face": "(501)", "atoms": {"Al": 32, "Ru": 28}, "thickness_in_the_terrace's_layers": 5.6, "cell_ang": [[2.978, 0.0, 0.0], [0.0, 15.183, 0.0], [0.0, 0.0, 30.1]], "upper_face's_atoms_that_lack_neighbours": ["Al at 1.49 7.45 23.94; 8 neighbours; moved by +0.00 +0.16 -0.16; bonds -2.4%", "Al at 1.49 4.45 23.34; 9 neighbours; moved by +0.00 +0.07 -0.17; bonds -2.4%", "Ru at 0.00 9.09 22.89; 10 neighbours; moved by +0.00 +0.04 -0.04; bonds -1.5%; d centre -1.96 eV", "Al at 1.49 1.49 22.76; 9 neighbours; moved by +0.00 +0.03 -0.18; bonds -2.6%", "Ru at 0.00 6.16 22.42; 13 neighbours; moved by +0.00 +0.03 +0.07; bonds -0.6%; d centre -2.37 eV", "Al at 1.49 13.72 22.15; 9 neighbours; moved by +0.00 +0.00 -0.20; bonds -2.7%", "Ru at 0.00 3.21 21.84; 13 neighbours; moved by +0.00 +0.00 +0.07; bonds -0.7%; d centre -2.41 eV", "Al at 1.49 10.77 21.74; 11 neighbours; moved by +0.00 -0.03 -0.03; bonds -0.9%", "Ru at 0.00 0.27 21.24; 13 neighbours; moved by +0.00 -0.02 +0.06; bonds -0.7%; d centre -2.40 eV", "Ru at 0.00 12.50 20.64; 13 neighbours; moved by +0.00 -0.06 +0.04; bonds -0.5%; d centre -2.30 eV"]}}}], "terrace's_surface_energy_J_per_m2": {"r²SCAN+rVV10": 1.529, "PBEsol": 1.375, "RPBE": 1.143, "LDA": 1.396}, "terrace's_work_function_eV": {"r²SCAN+rVV10": 3.24, "PBEsol": 3.23, "RPBE": 3.12, "LDA": 3.34}, "crystal's_formation_energy_eV_per_formula_unit": {"r²SCAN+rVV10": -1.4, "PBEsol": -1.23, "RPBE": -1.26, "LDA": -1.26}, "bulk_lattices_ang": {"r²SCAN+rVV10": {"a": 2.981}, "PBEsol": {"a": 2.978}, "RPBE": {"a": 3.02}, "LDA": {"a": 2.961}}, "run_times": ["r²SCAN+rVV10 fit of a bulk lattice, in VASP, 3 runs (1 to 2 atoms): 104 to 517 s each on 16 vCPUs (AMD EPYC).", "PBEsol fit of a bulk lattice, in VASP, 3 runs (1 to 2 atoms): 15 to 189 s each on 16 vCPUs (AMD EPYC).", "RPBE fit of a bulk lattice, in VASP, 3 runs (1 to 2 atoms): 18 to 158 s each on 16 vCPUs (AMD EPYC, Intel Xeon).", "LDA fit of a bulk lattice, in VASP, 3 runs (1 to 2 atoms): 18 to 156 s each on 16 vCPUs (AMD EPYC).", "PBEsol relaxation of a slab, in VASP, 4 runs (44 to 60 atoms): 642 to 1,785 s each on 32 vCPUs (AMD EPYC).", "r²SCAN+rVV10 single point of a slab, in VASP, 5 runs (44 to 60 atoms): 294 to 2,581 s each on 32 vCPUs (AMD EPYC, Intel Xeon).", "PBEsol relaxation of a slab, in VASP, 7 runs (7 to 19 atoms): 110 to 698 s each on 16 vCPUs (AMD EPYC, Intel Xeon).", "r²SCAN+rVV10 single point of a slab, in VASP, 12 runs (7 to 19 atoms): 199 to 2,572 s each on 16 vCPUs (AMD EPYC, Intel Xeon).", "PBEsol single point of a slab, in VASP, 6 runs (44 to 60 atoms): 560 to 1,299 s each on 32 vCPUs (AMD EPYC, Intel Xeon).", "PBEsol single point of a slab, in VASP, 7 runs (7 to 19 atoms): 81 to 1,022 s each on 16 vCPUs (AMD EPYC).", "RPBE single point of a slab, in VASP, 2 runs (60 atoms): 1,285 to 1,405 s each on 32 vCPUs (AMD EPYC).", "RPBE single point of a slab, in VASP, 7 runs (7 to 19 atoms): 91 to 692 s each on 16 vCPUs (AMD EPYC).", "LDA single point of a slab, in VASP, 2 runs (60 atoms): 1,466 to 1,769 s each on 32 vCPUs (AMD EPYC).", "LDA single point of a slab, in VASP, 7 runs (7 to 19 atoms): 93 to 705 s each on 16 vCPUs (AMD EPYC, Intel Xeon)."]}